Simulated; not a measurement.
{"formula": "Sb2(SO4)3", "space_group": "P2_1/c", "property": "orbital make-up of the electronic states", "method": {"name": "r²SCAN, with Löwdin's projections of the states", "program": "our DFT code", "known_error": "In our tests on 61 crystals, our DFT code and VASP agreed within 0.05 eV on a centre and 1 point on a share nine times in ten, but another choice of orbitals often changes a share by 10 to 60% of itself, and typically moves a centre by 0.1 eV, or by 0.3 for an early metal's d and 0.7 for a metal's p."}, "notes": ["Our DFT code projects the states on free atoms' orbitals, made orthogonal by Löwdin's method, and our own script averages over energy, so counts and shares are approximate.", "A shell's centre is the mean energy of the middle 80% of its filled states, over all its element's atoms, and its marks are the means around their 10% and 90% points. Its count includes its share of the bonds, so a formally empty shell has one too.", "What a shell has below the lowest energy that is counted, as in the 2s bands of N, O and F, is left out, so its count can be short.", "Energies are from the valence-band top, and states are counted down to −12 eV, or −17 for Sb 5s. A shell may have gaps between its marks, so its centre is a mean and needn't be a level. Weight in a distant band can pull a mark far out, and the centre too.", "The shares of the highest filled and the lowest empty state are means over any states that are degenerate with them. Those within 0.3 eV can differ, since a flatter band nearby can outweigh that state.", "The rest of the states lies in shells that aren't named, such as most elements' outer s, or in no orbital, as between the atoms.", "These states are calculated without spin–orbit coupling, which would split Sb 5p.", "The remaining notes are on the crystal's structure and ground state.", "A crystal with this formula and space group has been made, but this one began from another, predicted structure, and needn't have the same arrangement of atoms.", "The gap in r²SCAN is typically 20 to 30% too narrow, by our tests.", "With spin–orbit coupling a gap in r²SCAN is usually too narrow, so it needn't be nearer the real one than the gap without."], "caution": "The crystal's structure or ground state is in some doubt; see the notes after the results.", "values": {"filled_shells": {"Sb 5s": {"electrons_per_atom": 1.8, "centre_eV": -5.6, "lower_mark_eV": -11.0, "upper_mark_eV": -0.2}, "Sb 5p": {"electrons_per_atom": 1.3, "centre_eV": -4.92, "lower_mark_eV": -9.2, "upper_mark_eV": -0.6}, "S 3p": {"electrons_per_atom": 1.2, "centre_eV": -6.38, "lower_mark_eV": -8.4, "upper_mark_eV": -3.4}, "O 2p": {"electrons_per_atom": 4.9, "centre_eV": -3.24, "lower_mark_eV": -7.7, "upper_mark_eV": -0.7}}, "shares_within_0.3_eV_of_the_valence_band_top_percent": {"O 2p": 73, "Sb 5s": 17, "Sb 5p": 7, "S 3p": 1, "the rest": 3}, "shares_within_0.3_eV_of_the_conduction_band_bottom_percent": {"Sb 5p": 68, "O 2p": 12, "S 3p": 3, "the rest": 16}, "shares_of_the_highest_filled_state_percent": {"O 2p": 71, "Sb 5s": 18, "Sb 5p": 7, "the rest": 3}, "shares_of_the_lowest_empty_state_percent": {"Sb 5p": 68, "O 2p": 10, "S 3p": 4, "Sb 5s": 1, "the rest": 18}}, "structure": {"cell": {"a": 8.447, "b": 9.516, "c": 14.452, "beta": 119.21}, "sites": [["Sb", "4e", 0.1568, 0.0122, 0.392], ["Sb", "4e", 0.3253, 0.5436, 0.5998], ["S", "4e", 0.0027, 0.1332, 0.1285], ["S", "4e", 0.2423, 0.5685, 0.1298], ["S", "4e", 0.3973, 0.2223, 0.9698], ["O", "4e", 0.0029, 0.7245, 0.8379], ["O", "4e", 0.0941, 0.0368, 0.2205], ["O", "4e", 0.0932, 0.1221, 0.0635], ["O", "4e", 0.1086, 0.5682, 0.1727], ["O", "4e", 0.1908, 0.5772, 0.438], ["O", "4e", 0.1843, 0.0488, 0.5502], ["O", "4e", 0.2011, 0.2366, 0.4051], ["O", "4e", 0.2262, 0.7013, 0.0757], ["O", "4e", 0.4209, 0.5432, 0.2182], ["O", "4e", 0.4381, 0.131, 0.9006], ["O", "4e", 0.422, 0.1382, 0.0636], ["O", "4e", 0.4919, 0.6533, 0.9938]], "relaxed_in": "r²SCAN", "starting_structure": "a calculated one from the Alexandria database"}, "ground_state": {"method": "r²SCAN", "program": "our DFT code", "energy_above_hull_meV_per_atom": 6, "magnetic_order": "none"}, "notes_on_the_results": {"notes": ["The remaining notes are on the crystal's structure and ground state.", "The crystal lies 6 meV per atom above another structure of this formula, one from OQMD in space group P2_1/c too but with its atoms arranged differently.", "The ground state's band edges weren't searched for again with spin–orbit coupling, so its gap with that may be too wide."]}, "run_times": {"this_property": ["Our DFT code, r²SCAN single point with density of states (68 atoms, 3×3×3 k-mesh, 210-point k-mesh for the density of states): 8.1 min on 16 vCPUs (Intel Xeon)."]}}